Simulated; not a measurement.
{"formula": "SrPt2ZnGa", "space_group": "I-4m2", "property": "optical response and colour of a metal", "method": {"name": "r²SCAN", "program": "dft", "known_error": "In our tests on 21 metals, its reflectance near 633 nm missed the measured one by 4 percentage points in the median, but by 19 to 28 in copper, TiN and AuAl₂, and in an earlier test by 38 in VN."}, "notes": ["The spectrum is that of independent particles, without local fields or spin–orbit coupling. The free electrons' damping isn't calculated, but taken as 0.1 eV. The transitions between bands are smeared by 0.1 eV, and their lifetimes, which would smooth peaks and dips, are left out.", "A reflectance is a flat surface's at normal incidence, and the colour is that of its mirror reflection in daylight. They and ε are means over polarisations. The film is free-standing and has that mean ε, and the sunlight is AM1.5G. The sphere is far smaller than the wavelength, and a value for a range is a mean over photon energy.", "The lowest plasmon is taken as the first energy at which ε₁ rises through zero with an ε₂ under 2, or under 5 if that zero is sharp. The strongest peak of energy loss can lie far higher. Over 8 eV ε₁ often grazes zero, so the plasmon can be many eV wide, and another zero could have counted. Its energy hasn't been tested against measurement."], "values": {"unscreened_plasma_energy_of_free_electrons_eV": 5.59, "least_unscreened_plasma_energy_over_polarisations_eV": 5.18, "polarisation_of_plasmon_and_onset": "across c", "lowest_plasmon_eV": 12.72, "interband_onset_eV": null, "reflectance_percent": {"450 nm": 49, "550 nm": 49, "633 nm": 57, "650 nm": 57}, "permittivity_at_633_nm": {"ε1": -5.7, "ε2": 13}, "interband_ε2": {"0.5 eV": 39, "0.75 eV": 36, "1 eV": 24, "1.25 eV": 22, "1.5 eV": 15, "2 eV": 12, "3 eV": 11, "5 eV": 4.9}, "plasmonic_quality_−ε1/ε2_at_633_nm": 0.43, "colour_CIELAB": {"L*": 77, "a*": 6, "b*": 2, "C*": 6}, "sunlight_absorbed_by_an_opaque_piece_percent": 37, "daylight_through_a_10_nm_film_percent": 36, "width_of_hyperbolic_range_eV": 0.0, "absorption_of_a_small_sphere_in_water_um2_per_um3": {"400 to 700 nm": 21, "700 to 1350 nm": 6.8}, "mean_interband_ε2_from_800_to_2500_nm": 27}, "structure": {"cell": {"a": 4.259, "c": 10.969}, "sites": [["Sr", "2a", 0, 0, 0], ["Pt", "4e", 0, 0, 0.3773], ["Zn", "2c", 0, 0.5, 0.25], ["Ga", "2d", 0, 0.5, 0.75]], "relaxed_in": "r²SCAN", "starting_structure": "a calculated one from the Alexandria database"}, "ground_state": {"method": "r²SCAN", "program": "dft", "energy_above_hull_meV_per_atom": 28, "magnetic_order": "none"}, "notes_on_the_results": {"notes": ["The free electrons' plasma energy is 5.59 eV (5.8 across c and 5.2 along c). The plasmon is given for light polarised across c, where the crystal conducts best. That polarisation's ε₁ first rises through zero at 2.38 eV, but with an ε₂ of 11 that is too damped to count as a plasmon. The lowest zero that is sharp, or has little loss, is the plasmon at 12.72 eV.", "For light polarised across c, the ε₂ of the transitions between bands is already over 1 at 0.3 eV, the lowest energy that is looked at, so no onset is given. A clear window, in which it stays under 1 just above the plasmon, is looked for only where the plasmon lies under 5 eV.", "At 633 nm, by axis, ε is −2.6 + 13i across c and −12 + 14i along c. Depending on the polarisation, it reflects 51% across c and 69% along c, a contrast of 18 points.", "The absorption of a small sphere of it in water has no strong, clear peak between 0.5 and 5 eV, but rises to 93 μm² per μm³ by 5 eV. The sphere's plasmon needs ε₁ near −3.5 and a small ε₂.", "From 6.18 eV to 6.55 eV, ε₁ is negative for one polarisation and positive for another, and that is the widest of several such stretches. But to count as hyperbolic it has to be larger in size than ε₂ in both, and no such range is 0.05 eV wide. Within that stretch it comes nearest at 6.36 eV, where ε is −0.26 + 3.0i across c and 0.24 + 2.7i along c."]}, "run_times": {"this_property": ["r²SCAN single point with independent-particle optics (5 atoms, 576 k-points, 83 bands, k·p interpolation between the k-points): 57 s on 4 vCPUs (AMD EPYC)."]}}